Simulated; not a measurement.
{"what": "Modifying a surface, as before an etch: N replaced by 3 Cl, on bare TiN(100)", "coverage": "4 exchanges in the cell, which is 5.6 per nm², or 1/2 for each (1×1) cell of the unreconstructed face", "series": "The coverage changes, through 1, 2 and 4 in the cell.", "method": "Plane-wave PAW DFT in our DFT code, with a smooth cutoff centred on 570 eV, a shifted 4×4 mesh, a dipole correction, and Gaussian smearing of 0.2 eV, extrapolated to zero. Slabs and gases were relaxed in r²SCAN+rVV10. RPBE and rev-vdW-DF2 are single points on the r²SCAN+rVV10 structures and lattice, and of those only rev-vdW-DF2 has dispersion. The cell keeps the untreated lattice, so a modified layer can be strained. Energies have no zero-point, thermal or spin–orbit terms, and none is a barrier. Each slab's energy had a search for lower electronic states, spin-polarised ones included. Each gas is the lowest of a few shapes, in each functional's own lowest spin, which needn't be the measured ground state.", "starting_surface": "Ti₃₂N₃₂, over 71.4 Å². The slab was cut from the bulk crystal, with 4 atomic layers. The lowest 2 are held at the bulk's places.", "search": "Basin hopping with short anneals, on the learned potentials PET-MAD-XS and PET-MAD-S (1.6), which have no spin, tried 15,744 structures, with the added atoms on the surface, in its bonds and beneath it. From the lowest, 400 more were tried on another learned potential. The lowest structures on like materials and with other added elements were also tried here, first on a learned potential. The surface's own atoms could move, but none was added or lost beyond the exchange, which fixes only the net composition. A structure didn't count if a molecule had come off, if two like added atoms had bonded, if one lay among the held atoms, or if it stood over 6 Å above the starting top. DFT calculated 20 of them and relaxed 9, with PET-MAD-S choosing the optimiser's steps. DFT ranked them without spin, apart from the few that had a search for lower states, and then tried 19 of the others again with spin. The lowest in this cell needn't be the real surface's form, nor one that it can reach.", "known_errors": "This surface's values haven't been checked against measurements. On elemental metals, r²SCAN+rVV10 overbound 14 measured adatoms by a mean 12% of their bonds (0.41 eV), and RPBE erred by 5%. Against nine measured enthalpies of reactions among main-group gases, the bare electronic energies were off by a mean 2% (0.16 eV) in r²SCAN+rVV10, 8% in RPBE, 5% in rev-vdW-DF2 and 2% in HSE06. Against four of tungsten's fluorides, which also lack spin–orbit coupling, r²SCAN+rVV10 overbound by a mean 7% (0.9 eV). Removal energies haven't been checked against measurements, and aren't etch rates. They can jump by several eV between coverages, with how well the hole heals. Of about 1,600 whose remaining atoms another calculation also reached, a fifth were over 10% lower with the rest in its lowest known form. RPBE's removal energies can be far below the others'. In one test each on Si, TiN and HfO₂, relaxing the slabs in RPBE at its own volume raised them by 1, 5 and 19% (up to 0.65 eV), which closed under a fifth of that difference. A second search, twice as hard and from another seed, ended over 0.05 eV a cell above or below the first in 3 of 78 plain overlayers, and in 33 of 76 rebuilt layers. Those 33 differed by a median 3% of the mean reaction energy (0.04 eV), and four by over 10%. On the same structures and one k-point, VASP differed from our DFT code by a mean 0.7% in both 173 reaction energies (0.01 eV) and 100 removal energies (0.03 eV). Lower structures can still have been missed. A rebuilt layer's shift of levels depends on the structure that its search ended in, which all the methods share. In 76 such layers a second search moved it by a mean 22% (0.24 eV) in r²SCAN+rVV10, and by up to 2 eV, with a change of sign. It moved 78 plain overlayers' shifts by a mean 4%, and seven of those by 0.05 to 0.5 eV. We relaxed six structures on this face again in r²SCAN+rVV10, on a slab with two more free layers. That raised their mean reaction energies by 1 to 5% (0.05 to 0.13 eV), and moved their changes of the work function by at most 4%.", "lowest_structure_in_r²SCAN+rVV10": "Back bonds broken in the cell, besides those of the atoms that were exchanged: 4. Added atoms that lie beneath a neighbour: 5. Atoms other than H, N, O, S and halogens that lie over 1.2 Å from the starting places that they best match: 2 Ti (up to 6.2 Å; 2 lifted by over 1.5 Å, and at most 4.1).", "reaction_energies_eV (negative is downhill)": [{"reaction": "N(surface) + 3 HCl(g) → 3 Cl(surface) + NH₃(g)", "mean_from_the_starting_surface": {"r²SCAN+rVV10": -2.27, "RPBE": -1.08, "rev-vdW-DF2": -1.85}, "methods_on_its_sign": "they agree", "mean_from_2_to_4_in_the_cell": {"r²SCAN+rVV10": -1.29, "RPBE": -0.23, "rev-vdW-DF2": -0.88}}, {"reaction": "N(surface) + 3/2 Cl₂(g) → 3 Cl(surface) + 1/2 N₂(g)", "mean_from_the_starting_surface": {"r²SCAN+rVV10": -4.16, "RPBE": -2.99, "rev-vdW-DF2": -3.59}, "methods_on_its_sign": "they agree"}], "taking_off_an_atom": {"about": "The energy to take one atom of the surface into the gas, alone or with ligands from within 5 Å. PET-MAD-S ranked up to 12 unlike atoms that have enough within that reach, mostly with only their own and the nearest others, and DFT relaxed what the easiest of those left behind. That had no further search, so each value is an upper bound on its reaction's energy in this cell. A lone atom was taken from a modified site. Bonds and moves are net changes, since a like atom can drop into the hole. Only these products were tried.", "from_this_surface": [{"leaves_as": "TiCl₂(g)", "its_unpaired_electrons_in_r²SCAN+rVV10": 2, "energy_eV": {"r²SCAN+rVV10": 3.15, "RPBE": 1.9, "rev-vdW-DF2": 3.07}, "methods_on_the_sign": "they agree", "bonds_cut": {"Ti–Cl": 4}, "its_ligands": "It had 2 of its 2 ligands already.", "atoms_tried": 7, "largest_move_of_the_rest_Å": 1.12}, {"leaves_as": "TiCl₄(g)", "its_unpaired_electrons_in_r²SCAN+rVV10": 0, "energy_eV": {"r²SCAN+rVV10": 2.65, "RPBE": 0.51, "rev-vdW-DF2": 2.16}, "methods_on_the_sign": "they agree", "bonds_cut": {"Ti–N": 3, "Ti–Cl": 6}, "net_bonds_gained_by_the_rest": {"Ti–Cl": 1, "Ti–N": 2}, "its_ligands": "It had 3 of its 4 ligands, but by the net change it left 1 of those behind, and took 2 from other atoms.", "atoms_tried": 7, "largest_move_of_the_rest_Å": 2.38, "with_the_rest_in_its_lowest_known_form": {"about": "Another calculation reached a lower structure of the remaining atoms, by taking TiCl₄ off the surface with N replaced by 3 Cl (4 in the cell), in another structure of that surface. Getting there from this one may take several hops, which weren't calculated.", "energy_eV": {"r²SCAN+rVV10": 0.89, "RPBE": -0.9, "rev-vdW-DF2": 0.33}}}], "from_the_starting_surface": [{"leaves_as": "Ti(g)", "its_unpaired_electrons_in_r²SCAN+rVV10": 4, "energy_eV": {"r²SCAN+rVV10": 8.52, "RPBE": 8.07, "rev-vdW-DF2": 9.17}, "methods_on_the_sign": "they agree", "bonds_cut": {"Ti–N": 5}, "atoms_tried": 1, "largest_move_of_the_rest_Å": 0.13}]}, "the_modified_layer": {"about": "All in r²SCAN+rVV10, as means over each group. For the surface's own atoms, two numbers are the values before and after the modification. Bonds are judged by distance. A back bond joins two of the starting surface's atoms, other than H and terminal groups, and counts as broken once it's 25% longer or another atom has gone into it. ICOHP (more negative for a stronger covalent bond, and not a bond energy) and the bond order ICOBI come from our DFT code's own, still provisional projection, and compare only between bonds of the same elements. Bader's charges are left out where their basins are in doubt. Löwdin's depend on the projection, and show only trends.", "added_atoms": [{"atoms": "3 Cl, bonded to 2 Ti, with at least one of those over 0.6 Å above it", "height_over_those_Å": 0.63, "Bader_charge_e": -0.65, "Löwdin_charge_e": -0.36, "Cl–Ti": {"length_Å": 2.475, "range_Å": [2.35, 2.59], "ICOHP_eV": -2.69, "ICOBI": 0.46}}, {"atoms": "3 Cl, bonded to 1 Ti", "height_over_those_Å": 1.36, "Bader_charge_e": -0.51, "Löwdin_charge_e": -0.25, "Cl–Ti": {"length_Å": 2.2, "ICOHP_eV": -4.82, "ICOBI": 1.08}}, {"atoms": "2 Cl, bonded to 3 Ti, with at least one of those over 0.6 Å above it", "height_over_those_Å": 0.29, "Bader_charge_e": -0.7, "Löwdin_charge_e": -0.33, "Cl–Ti": {"length_Å": 2.57, "range_Å": [2.46, 2.81], "ICOHP_eV": -2.07, "ICOBI": 0.32}}, {"atoms": "2 Cl, bonded to 3 Ti", "height_over_those_Å": 1.16, "Bader_charge_e": -0.7, "Löwdin_charge_e": -0.27, "Cl–Ti": {"length_Å": 2.479, "range_Å": [2.34, 2.69], "ICOHP_eV": -2.44, "ICOBI": 0.33}}, {"atoms": "1 Cl, bonded to 2 Ti", "height_over_those_Å": 1.04, "Bader_charge_e": -0.62, "Löwdin_charge_e": -0.28, "Cl–Ti": {"length_Å": 2.386, "range_Å": [2.34, 2.43], "ICOHP_eV": -3.04, "ICOBI": 0.53}}, {"atoms": "1 Cl, bonded to 4 Ti", "height_over_those_Å": 1.02, "Bader_charge_e": -0.74, "Löwdin_charge_e": -0.22, "Cl–Ti": {"length_Å": 2.53, "range_Å": [2.45, 2.68], "ICOHP_eV": -2.03, "ICOBI": 0.27}}], "lowest_and_highest_added_atom_over_the_starting_top_Å": [0.35, 5.67], "mean_distance_to_the_nearest_like_added_atom_Å": {"Cl": 3.15}, "the_surface's_atoms": [{"atoms": "4 Ti, bonded to 1 Cl of the added atoms", "rise_Å": -0.04, "Bader_charge_e": [1.79, 1.75], "change_of_Löwdin_charge_e": -0.01, "back_bonds_an_atom": {"before": 5.8, "kept": 4.8, "lost_in_the_exchange": 1.0}, "kept_back_bonds": {"to": "N", "length_Å": [2.105, 2.089], "ICOHP_eV": [-3.21, -3.37], "ICOBI": [0.46, 0.505]}}, {"atoms": "3 Ti, bonded to 2 Cl of the added atoms", "rise_Å": 0.09, "Bader_charge_e": [1.84, 1.77], "change_of_Löwdin_charge_e": -0.09, "back_bonds_an_atom": {"before": 5.0, "kept": 3.3, "lost_in_the_exchange": 1.7}, "kept_back_bonds": {"to": "N", "length_Å": [2.08, 2.011], "ICOHP_eV": [-3.58, -4.03], "ICOBI": [0.592, 0.651]}}, {"atoms": "2 Ti, bonded to 3 Cl of the added atoms", "rise_Å": 0.14, "Bader_charge_e": [1.84, 1.83], "change_of_Löwdin_charge_e": -0.11, "back_bonds_an_atom": {"before": 5.0, "kept": 3.0, "lost_in_the_exchange": 2.0}, "kept_back_bonds": {"to": "N", "length_Å": [2.076, 1.971], "ICOHP_eV": [-3.59, -4.53], "ICOBI": [0.595, 0.729]}}, {"atoms": "1 lifted Ti, bonded to 5 Cl of the added atoms", "rise_Å": 3.92, "Bader_charge_e": [1.84, 1.84], "change_of_Löwdin_charge_e": 0.07, "size_of_the_Hirshfeld_moment_μB": [0, 0.91], "back_bonds_an_atom": {"before": 5.0, "kept": 0.0, "broken": 2.0, "lost_in_the_exchange": 3.0}}, {"atoms": "1 lifted Ti, bonded to 6 Cl of the added atoms", "rise_Å": 4.09, "Bader_charge_e": [1.84, 1.97], "change_of_Löwdin_charge_e": 0.06, "size_of_the_Hirshfeld_moment_μB": [0, 0.44], "back_bonds_an_atom": {"before": 5.0, "kept": 0.0, "broken": 2.0, "lost_in_the_exchange": 3.0}}], "broken_back_bonds_in_the_cell": 4, "the_cell's_net_and_summed_absolute_moments_μB": {"after": [1.47, 1.5]}}, "levels_eV": {"work_function_before_and_after": {"r²SCAN+rVV10": [2.8, 5.76], "RPBE": [2.63, 5.36], "rev-vdW-DF2": [3.19, 5.55]}, "its_change": {"r²SCAN+rVV10": 2.96, "RPBE": 2.72, "rev-vdW-DF2": 2.36}}, "other_structures": {"others_that_r²SCAN+rVV10_relaxed_to_within_0.01_to_0.2_eV_a_cell": 2, "some_with_other_sites_or_bonds (which needn't be the next lowest)": [{"r²SCAN+rVV10_energy_above_this_one_eV_a_cell": 0.01, "added_atoms": "4 Cl bonded to 2 Ti, with at least one of those over 0.6 Å above it; 3 Cl bonded to 2 Ti; 2 Cl bonded to 1 Ti; 2 Cl bonded to 3 Ti; 1 Cl bonded to 4 Ti. Broken bonds of the surface's own: 4."}, {"r²SCAN+rVV10_energy_above_this_one_eV_a_cell": 0.2, "added_atoms": "4 Cl bonded to 1 Ti; 3 Cl bonded to 2 Ti; 2 Cl bonded to 2 Ti, with at least one of those over 0.6 Å above it; 2 Cl bonded to 3 Ti; 1 Cl bonded to 4 Ti. Broken bonds of the surface's own: 3."}]}, "structure": {"about": "Relaxed in r²SCAN+rVV10, in Cartesian Å, and without its 32 deepest atoms.", "cell": [[8.449, 0.0, 0.0], [0.0, 8.449, 0.0], [0.0, 0.0, 26.0]], "added": ["Cl 3.14 7.50 14.06", "Cl 5.64 1.30 13.85", "Cl 0.24 0.15 13.28", "Cl 6.19 6.38 12.97", "Cl 1.85 1.80 10.96", "Cl 2.22 6.21 10.95", "Cl 4.50 8.35 10.90", "Cl 6.93 1.91 10.86", "Cl 7.75 7.03 10.22", "Cl 6.73 4.32 8.83", "Cl 4.23 2.48 8.80", "Cl 1.60 4.25 8.74"], "others": ["Ti 6.56 0.02 12.32", "Ti 2.36 8.22 12.15", "N 2.10 8.37 8.40", "Ti 2.35 6.46 8.39", "Ti 1.89 1.86 8.37", "Ti 6.59 1.93 8.36", "Ti 4.22 0.01 8.29", "Ti 6.20 6.54 8.28", "N 4.26 6.48 8.27", "N 6.31 0.03 8.26", "N 0.01 1.87 8.26", "Ti 8.43 8.34 8.25", "N 2.12 2.11 6.30", "N 2.11 6.31 6.30", "N 6.33 2.13 6.29", "N 6.34 6.33 6.27", "N 4.22 0.04 6.25", "Ti 2.12 8.43 6.24", "Ti 4.21 6.23 6.22", "Ti 0.01 2.16 6.21", "N 0.00 8.42 6.21", "N 4.22 4.23 6.20", "Ti 6.33 0.02 6.19", "N 8.44 4.22 6.18", "Ti 2.08 4.22 6.17", "Ti 6.37 4.23 6.16", "Ti 0.01 6.27 6.14", "Ti 4.22 2.23 6.13"]}, "run_times": ["r²SCAN+rVV10 relaxation of the starting surface in our DFT code, with other functionals' single points (64 atoms): 906 s on 16 vCPUs (AMD EPYC).", "r²SCAN+rVV10 relaxations of a gas in our DFT code, with other functionals' single points, 7 runs (1 to 5 atoms): 56 to 1,644 s each on 8 vCPUs (AMD EPYC).", "relaxations with the treatment undone, on the learned potential PET-MAD-S (1.6): 61 s on 32 vCPUs (AMD EPYC).", "r²SCAN+rVV10 relaxations of the surfaces that products leave behind, in our DFT code, with other functionals' single points, 2 runs (63 to 67 atoms): 399 to 1,666 s each on 32 vCPUs (AMD EPYC).", "basin hopping on the learned potentials PET-MAD-XS and PET-MAD-S (1.6), 2 runs (72 atoms): 1,572 to 1,803 s each on 16 vCPUs (AMD EPYC, Intel Xeon).", "random changes to structures, with no calculation, 2 runs: 5 to 9 s each on 4 vCPUs (AMD EPYC).", "relaxations with a learned potential, and not DFT, 4 runs (72 atoms): 2 to 36 s each on one shared H100.", "r²SCAN+rVV10 relaxations of a coverage's candidates in our DFT code, with other functionals' single points, 2 runs (72 atoms): 1,579 to 9,954 s each on 32 vCPUs (AMD EPYC, Intel Xeon).", "a look for atoms to remove, on the learned potential PET-MAD-S (1.6): 94 s on 32 vCPUs (AMD EPYC 9755)."]}